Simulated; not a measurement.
{"formula": "Ag2SnTe2S", "space_group": "Cmc2_1", "property": "band gap under pressure", "method": {"name": "r²SCAN+rVV10, from cells of slightly less and more volume with the shape and atoms relaxed, at 0 K", "program": "dft", "known_error": "In our tests of r²SCAN on nine mostly stiff crystals without moments, the gap's dE/d ln V was on average 1.0 eV from the measured one and its dE/dP 7 meV per GPa, though a soft crystal's error per GPa can be many times that."}, "notes": ["The slopes leave out spin–orbit coupling, which can change them.", "The remaining notes are on the crystal's structure and ground state.", "r²SCAN+rVV10 puts Cu's and Ag's filled d levels too high, so such a compound's gap is typically 0.6 to 1.1 eV too narrow, and can close."], "values": {"gap_slope_with_pressure_meV_per_GPa": 24.5, "gap_slope_with_log_volume_eV": -1.13, "least_direct_gap_slope_with_log_volume_eV": -1.09, "hydrostatic_bulk_modulus_GPa": 46.2}, "structure": {"cell": {"a": 13.343, "b": 7.507, "c": 7.085}, "sites": [["Ag", "8b", 0.1448, 0.1743, 0], ["Sn", "4a", 0, 0.3425, 0.4975], ["Te", "8b", 0.1694, 0.1762, 0.6142], ["S", "4a", 0, 0.3503, 0.1368]], "relaxed_in": "r²SCAN+rVV10", "starting_structure": "a calculated one from the Alexandria database"}, "ground_state": {"method": "r²SCAN+rVV10", "program": "dft", "energy_above_hull_meV_per_atom": 72, "band_gap_eV": 0.17, "band_gap_with_spin_orbit_eV": 0.13, "magnetic_order": "none"}, "notes_on_the_results": {"notes": ["With 1% less and more volume (steps of 0.01 in ln V), and the shape and atoms relaxed, the pressure changes by +0.47 and −0.46 GPa, which is a bulk modulus of 46.2 GPa. Each 1% of volume changes a by 0.40%, b by 0.33% and c by 0.27%.", "The r²SCAN+rVV10 gap changes by +11 meV when squeezed and by −11 meV when stretched, so dE/d ln V is −1.13 eV and dE/dP is 24.5 meV per GPa.", "The least direct gap changes by +11 meV when squeezed and by −11 meV when stretched, so its dE/d ln V is −1.09 eV and its dE/dP is 23.7 meV per GPa."]}, "run_times": {"this_property": ["r²SCAN+rVV10 relaxation in a fixed cell, 8 runs (12 atoms, 120 k-points): from 16 s (1 step) to 41 s (5 steps) on 16 vCPUs (AMD EPYC), summing to 3.8 min.", "r²SCAN+rVV10 single point with band energies, 3 runs (12 atoms, 72 k-points, bands at 85 k-points): 22 to 23 s each on 16 vCPUs (AMD EPYC), summing to 68 s.", "Together these used 79 vCPU-minutes."]}}